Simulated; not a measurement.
{"material": "amorphous Si₈₉Zn₁₁ oxide", "family": "silicate glasses and oxynitrides", "design": {"base": "Si", "second": "Zn", "second_percent": 11, "third": null, "third_percent": 0, "fourth": null, "fourth_percent": 0, "nitrogen": 0}, "nominal_atomic_percent": {"O": 65.4, "Si": 30.8, "Zn": 3.81}, "method": "One cell of this glass, which learned potentials quenched from the melt and DFT then relaxed. One cell's values scatter about the glass's. Springs kept the hot anions from pairing. So fast a quench leaves more disorder than a real glass has, and the composition may really crystallise or unmix. VASP then calculated the cells in r²SCAN+rVV10 at one k-point, without spin. A cell counts as relaxed if no force is over 0.15 eV/Å. A learned potential proposes how the ions follow a strain or a field, and directions in which it slides are pinned. That can leave one cell's modulus a fifth too high. The moduli are Voigt's averages, an upper bound. Neighbours are counted within 1.32 times the cation's usual distance to its three nearest anions, and their means are over the cations. The mean bond length averages each kind of bond's median. The formation energy is from the elements' crystals and molecules, whose runs had their own cutoff and k-meshes, with no correction. The electrons' responses are plain r²SCAN's. The spectrum is of independent electrons on a finer mesh, with the empty bands raised by HSE06's shift. Tauc's line is fitted where α is 30,000 to 200,000 per cm, and no gap is given where it ends well below the cells' lowest transitions. The index is at 633 nm, from ε∞ in a finite field, with that spectrum's dispersion.", "check_against_measurements": {"summary": "Against measurements on dense films and bulk glasses of oxides and oxynitrides, this method's mean error, and its root-mean-square error in a change, were: density 1% low and 5% (45 cases); Young's modulus 18% low and 21% (29 cases); index 1% high and 3% (34 cases); dielectric constant κ 3% low and 37% (76 cases); Tauc gap 13% low and 23% (31 cases, and 1 with no value). Over amorphous materials of all sorts, they were 1% high and 2% for 50 bond lengths, and 1% high and 13% for 53 coordination numbers. No formation energy or thermal conductivity was compared.", "properties": {"density": {"bar": "met", "least_change_taken_as_resolved": "12%"}, "Young's modulus": {"bar": "missed, with an error in a change of 21% (23% among films), against a bar of 11% and 64% for predicting no change", "least_change_taken_as_resolved": "26%"}, "refractive index": {"bar": "missed, with an error in a change of 4.1% among films, against a bar of 3.5% and 19% for predicting no change", "least_change_taken_as_resolved": "7%"}, "dielectric constant κ": {"bar": "missed, with an error in a change of 37% (45% among films), against a bar of 15% and 90% for predicting no change", "least_change_taken_as_resolved": "57%"}, "Tauc gap": {"bar": "missed, with an error in a change of 23%, against a bar of 9% and 39% for predicting no change", "least_change_taken_as_resolved": "26%"}, "mean bond length": {"bar": "missed, with an error in a change of 2.7% among films, against a bar of 2% and 22% for predicting no change", "least_change_taken_as_resolved": "4%"}, "mean coordination number": {"bar": "missed, with an error in a change of 13% (15% among films), against a bar of 10% and 69% for predicting no change", "least_change_taken_as_resolved": "17%"}}}, "atoms_in_the_cell": {"O": 66, "Si": 31, "Zn": 4}, "density_g_per_cm3": 2.397, "youngs_modulus_gpa": 53.22, "mean_coordination": 3.943, "mean_bond_length_angstrom": 1.651, "formation_energy_ev_per_atom": -2.849, "bulk_modulus_gpa": 28.597, "shear_modulus_gpa": 22.364, "failures": [], "structure_from_the_learned_potential": {"cubic_cell_side_angstrom": 11.608, "positions_angstrom": {"O": [[4.015, 6.287, 7.189], [8.482, 8.336, 3.192], [6.599, 0.904, 9.424], [3.705, 4.593, 5.495], [3.648, 1.148, 6.074], [5.347, 5.566, 11.175], [8.818, 1.791, 10.36], [3.634, 8.278, 4.773], [0.712, 7.797, 9.314], [5.234, 8.544, 6.88], [2.184, 5.263, 0.859], [6.196, 1.285, 5.59], [6.664, 3.228, 10.796], [10.418, 7.546, 4.862], [1.03, 10.323, 8.559], [7.973, 1.139, 3.63], [3.934, 2.868, 3.302], [5.734, 1.188, 2.274], [0.737, 1.412, 2.152], [8.308, 5.28, 7.058], [1.944, 2.813, 4.852], [10.474, 1.193, 0.536], [2.757, 5.264, 3.457], [7.953, 0.681, 1.0], [1.068, 0.665, 6.155], [0.387, 5.244, 2.776], [4.843, 10.61, 5.182], [10.63, 1.877, 5.178], [1.242, 10.227, 2.136], [2.848, 8.492, 7.977], [6.459, 5.496, 8.885], [2.322, 0.351, 3.864], [10.277, 11.165, 6.423], [0.452, 3.37, 0.282], [10.389, 3.729, 7.074], [5.334, 11.349, 7.612], [7.558, 3.102, 8.375], [1.8, 7.499, 2.352], [11.409, 11.315, 4.011], [6.238, 8.564, 4.429], [1.84, 4.438, 9.945], [7.956, 11.033, 7.567], [7.031, 10.476, 2.742], [9.967, 7.927, 10.621], [9.286, 10.752, 10.907], [9.609, 6.049, 2.735], [6.668, 9.833, 9.5], [6.438, 3.227, 3.765], [10.252, 4.374, 4.572], [10.959, 8.365, 2.453], [9.438, 8.78, 7.001], [0.085, 6.021, 11.184], [3.587, 3.815, 8.098], [8.301, 2.888, 5.602], [10.629, 6.387, 7.226], [4.889, 7.491, 9.378], [7.326, 7.295, 10.61], [0.707, 8.535, 0.202], [5.853, 4.293, 6.751], [5.347, 3.711, 1.353], [8.229, 10.166, 5.097], [9.675, 4.986, 9.319], [2.26, 1.885, 9.28], [4.061, 3.276, 10.653], [10.334, 3.336, 2.177], [0.485, 8.445, 6.763]], "Si": [[9.122, 0.606, 11.453], [7.499, 9.409, 3.869], [0.78, 8.699, 1.798], [10.493, 4.713, 3.027], [1.091, 4.756, 11.331], [11.54, 7.61, 10.714], [4.957, 9.0, 5.325], [5.344, 3.951, 11.363], [4.267, 7.765, 7.922], [1.008, 0.008, 2.95], [9.889, 3.216, 5.63], [2.287, 1.228, 5.224], [6.651, 11.113, 8.587], [8.929, 10.268, 6.555], [7.197, 0.435, 2.372], [7.095, 4.517, 7.78], [3.043, 3.8, 4.219], [7.234, 2.129, 4.684], [5.046, 0.291, 6.136], [9.801, 5.103, 7.743], [11.295, 2.333, 1.276], [5.401, 2.738, 2.612], [7.414, 2.246, 9.743], [6.021, 6.538, 10.053], [9.874, 7.559, 3.332], [4.331, 4.698, 7.025], [1.262, 8.807, 8.171], [11.198, 0.412, 5.457], [2.915, 3.293, 9.504], [1.756, 5.886, 2.272], [10.633, 7.795, 6.455]], "Zn": [[8.947, 6.363, 10.268], [1.673, 0.336, 8.703], [3.429, 6.523, 4.966], [8.246, 9.255, 10.421]]}}, "structure_relaxed_by_dft": {"cubic_cell_side_angstrom": 11.487, "positions_angstrom": {"O": [[3.905, 6.263, 7.14], [8.359, 8.223, 3.101], [6.536, 0.904, 9.363], [3.593, 4.506, 5.519], [3.589, 1.181, 6.084], [5.183, 5.488, 11.0], [8.769, 1.829, 10.231], [3.472, 8.244, 4.777], [0.698, 7.66, 9.144], [5.209, 8.46, 6.785], [2.256, 5.211, 0.831], [6.144, 1.294, 5.649], [6.584, 3.224, 10.706], [10.324, 7.445, 4.746], [0.89, 10.225, 8.542], [7.884, 1.113, 3.636], [3.857, 2.805, 3.314], [5.682, 1.205, 2.222], [0.77, 1.409, 2.164], [8.333, 5.27, 6.974], [1.835, 2.767, 4.829], [10.471, 1.129, 0.456], [2.722, 5.219, 3.466], [7.942, 0.728, 0.996], [1.031, 0.595, 6.158], [0.4, 5.165, 2.682], [4.793, 10.54, 5.141], [10.541, 1.818, 5.085], [1.282, 10.131, 2.069], [2.821, 8.531, 7.881], [6.452, 5.538, 8.767], [2.323, 0.311, 3.88], [10.096, 11.009, 6.359], [0.534, 3.321, 0.258], [10.375, 3.651, 7.009], [5.201, 11.211, 7.621], [7.454, 3.117, 8.273], [1.806, 7.436, 2.313], [11.304, 11.122, 3.97], [6.063, 8.446, 4.28], [1.88, 4.44, 9.789], [7.805, 10.824, 7.533], [6.943, 10.368, 2.658], [9.856, 7.838, 10.502], [9.166, 10.645, 10.725], [9.496, 5.962, 2.625], [6.532, 9.707, 9.523], [6.357, 3.206, 3.789], [10.177, 4.32, 4.499], [10.838, 8.285, 2.34], [9.313, 8.6, 6.917], [0.109, 5.961, 11.09], [3.787, 3.772, 8.126], [8.248, 2.862, 5.596], [10.676, 6.28, 7.095], [4.813, 7.47, 9.308], [7.235, 7.194, 10.619], [0.75, 8.472, 0.129], [5.859, 4.406, 6.588], [5.28, 3.746, 1.4], [8.05, 9.992, 5.051], [9.665, 4.936, 9.244], [2.19, 1.902, 9.041], [3.958, 3.123, 10.657], [10.214, 3.271, 2.088], [0.491, 8.423, 6.62]], "Si": [[9.072, 0.616, 11.296], [7.356, 9.274, 3.778], [0.801, 8.618, 1.726], [10.386, 4.641, 2.943], [1.145, 4.719, 11.192], [11.433, 7.527, 10.563], [4.846, 8.922, 5.243], [5.237, 3.894, 11.282], [4.212, 7.749, 7.848], [1.032, 11.477, 2.929], [9.838, 3.166, 5.567], [2.238, 1.206, 5.222], [6.53, 10.964, 8.575], [8.768, 10.084, 6.499], [7.139, 0.45, 2.336], [7.074, 4.55, 7.659], [2.963, 3.746, 4.222], [7.162, 2.109, 4.698], [4.973, 0.303, 6.147], [9.814, 5.041, 7.667], [11.23, 2.29, 1.231], [5.328, 2.731, 2.625], [7.34, 2.26, 9.643], [5.931, 6.498, 9.972], [9.762, 7.47, 3.223], [4.331, 4.695, 6.973], [1.218, 8.752, 8.062], [11.053, 0.343, 5.406], [2.92, 3.239, 9.407], [1.778, 5.827, 2.233], [10.552, 7.692, 6.336]], "Zn": [[8.835, 6.245, 10.211], [1.527, 0.376, 8.472], [3.283, 6.48, 4.988], [8.151, 9.105, 10.37]]}}, "run_times": ["melt and quench on the learned potential PET-MAD-S 1.6 (with VASP's single points, to correct its pressure), 6 runs (99 to 101 atoms): 4,274 to 8,069 s each on 4 vCPUs (AMD EPYC, Intel Xeon).", "r²SCAN+rVV10 relaxation in VASP, 6 runs (99 to 101 atoms): 406 to 1,945 s each on 16 vCPUs (AMD EPYC, Intel Xeon).", "r²SCAN response to a field in VASP, 3 runs (99 to 101 atoms): 728 to 1,849 s each on 16 vCPUs (AMD EPYC, Intel Xeon).", "r²SCAN+rVV10 force constants in VASP, 3 runs (99 to 101 atoms): 1,270 to 1,451 s each on 16 vCPUs (AMD EPYC, Intel Xeon).", "r²SCAN+rVV10 elastic constants in VASP, 5 runs (99 to 101 atoms): 1,558 to 3,225 s each on 16 vCPUs (AMD EPYC, Intel Xeon).", "HSE06 levels in VASP, 3 runs (99 to 101 atoms): 176 to 224 s each on 16 vCPUs (AMD EPYC).", "r²SCAN optical spectrum in VASP, 3 runs (99 to 101 atoms): 376 to 654 s each on 16 vCPUs (AMD EPYC, Intel Xeon).", "r²SCAN response to a field in VASP (again, by damped steps, as the Born charges had missed their sum rule) (101 atoms): 3,286 s on 16 vCPUs (AMD EPYC)."]}